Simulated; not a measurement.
{"material": "amorphous Al₀.₅P₀.₅O₁.₄₅N₀.₃₆ on InGaAs₂", "family": "amorphous insulators on silicon, germanium and other cubic channels", "design": {"channel": "InGaAs2", "host": "P", "guest": "Al", "share": 0.5, "nitrogen": 0.2}, "what": "one periodic stack of amorphous Al₀.₅P₀.₅O₁.₄₅N₀.₃₆ and InGaAs₂(001), with two interfaces", "formula": "Al30Ga24In24As40N24O96P30", "method": "A stack is periodic, with two abrupt interfaces on InGaAs₂(001), and has no native oxide, interlayer, hydrogen or fixed charge. Both of the channel's faces end in Ga and In. The insulator has just enough extra anions to take the electrons of the faces' cut bonds. The channel is an unstrained, ordered cell of eight atoms, and not a random alloy. The insulator was melted and quenched between the faces by the learned potential PET-MAD, with every mass set to 25 u, under restraints that keep the channel whole, its back bonds free of anions, the anions apart and the film unpolarised. Then r²SCAN relaxed it for up to about eight steps at one k-point, with the channel's inner planes held, and lined up the two sides by the potentials at their atoms. The insulator's edges are medians over 6 cells of the glass alone, which PET-MAD quenched and r²SCAN relaxed. They are from PBE0 with 1/ε∞ of exact exchange, in one snapshot of PET-MAD's zero-point and 300 K vibrations. The channel's edges are HSE06's at r²SCAN's lattice, with the valence edge raised as spin–orbit coupling raises r²SCAN's. The code is our DFT code, but for the channel's lattice and spin–orbit shift and the glass's ε∞, which are VASP's.", "check_against_measurements": {"summary": "This method failed its check, against internal photoemission from one group on 12 channels and photoemission from seven groups on silicon. Between channels, a change in the insulator's conduction edge over the channel's valence edge was 0.68 eV off (root mean square), where 0.5 was allowed and predicting no change gives 0.70. A change of insulator was 0.69 eV off for electrons, against 0.64, and 0.87 for holes, against 0.92. Without silica, both were about twice as far off as predicting no change. Against internal photoemission, the conduction edges of insulators other than silica lay 0.5 eV too low on silicon, on average, and 0.5 eV too high on germanium. Barriers for holes were 0.7 eV too high on average, and Al₂O₃'s and HfO₂'s on silicon 0.9 to 2.3 eV too high. Nine of the alloy channels weren't compared, SiGe among them. The channel's gap, which the barrier for electrons subtracts, is unchecked, as are the density, the permittivity and the bonds.", "properties": {}}, "caveats": ["The potential feels no long-range field, and it sets where the ions near the interface end up, and so the interface's dipole. Melting eight pairs again in r²SCAN moved their mean barriers by up to 0.7 eV, and the standard errors leave that out.", "A stack has a gap if r²SCAN gives it over 0.3 eV at its one k-point. The others are averaged in, and the mean is unsound if they are the majority.", "By our own rule, a cell is partly crystallised if its cations' strongest Bragg peak is over half a perfect crystal's. Glassy ones have 0.15 to 0.4 of it, and some lie between.", "The hybrid's gaps of these glasses can miss those of real films by about 2 eV either way. Silica's is 9.9 eV against a measured 8.9 (Afanas'ev and Stesmans, 2000)."], "against_photoemission": "This very pair wasn't compared. In the check's Al₂O₃ on InGaAs₂, the insulator's conduction edge over the channel's valence edge is 0.27 eV below one group's measured value, and the barrier for holes is 1.33 eV above what follows from that group's gap of the insulator. Nitrogen moves the valence edge, and this design may miss by another amount.", "this_stack": {"electron_barrier_ev": 4.313, "hole_barrier_ev": 2.544, "r2scan_gap_at_one_k_point_ev": 0.036}, "mean_of_all_stacks": {"electron_barrier_ev": 4.229, "hole_barrier_ev": 2.625, "percent_with_a_gap": 60.0}, "partly_crystallised": false, "strongest_bragg_peak_of_the_cations": 0.26, "mean_atom_of_the_channel_faces": {"bonds_to_insulator_anions": 2.125, "bonds_to_insulator_cations": 0.188, "bonds_along_the_face": 0.0, "share_with_under_four_bonds": 0.125}, "largest_force_left_ev_angstrom": 0.304, "quench_ps": 13.8, "structure_from_learned_potential": {"lattice_angstrom": [[11.782, 0.0, 0.0], [0.0, 11.782, 0.0], [0.0, 0.0, 34.85]], "sites_fractional": [["Ga", 0.0174, 0.9927, 0.4295], ["In", 0.2213, 0.2422, 0.4265], ["Ga", 0.9517, 0.4762, 0.4054], ["In", 0.2783, 0.7589, 0.4148], ["Ga", 0.5118, 0.0332, 0.4196], ["In", 0.7324, 0.2377, 0.4265], ["Ga", 0.5306, 0.5143, 0.4197], ["In", 0.7446, 0.7741, 0.4266], ["As", 0.1074, 0.3686, 0.3778], ["As", 0.3737, 0.1399, 0.381], ["As", 0.1185, 0.8733, 0.3808], ["As", 0.4044, 0.63, 0.3749], ["As", 0.6132, 0.3647, 0.3779], ["As", 0.8907, 0.122, 0.3878], ["As", 0.6173, 0.8918, 0.3798], ["As", 0.8701, 0.6446, 0.3747], ["Ga", 0.9962, 0.2427, 0.3378], ["In", 0.2512, 0.003, 0.3387], ["Ga", 0.0021, 0.7506, 0.3369], ["In", 0.2521, 0.5023, 0.3387], ["Ga", 0.4949, 0.2503, 0.3371], ["In", 0.7595, 0.0072, 0.3392], ["Ga", 0.5095, 0.7615, 0.336], ["In", 0.7448, 0.4994, 0.3379], ["As", 0.1151, 0.125, 0.2958], ["As", 0.385, 0.375, 0.2958], ["As", 0.1151, 0.625, 0.2958], ["As", 0.385, 0.875, 0.2958], ["As", 0.6151, 0.125, 0.2958], ["As", 0.885, 0.375, 0.2958], ["As", 0.6151, 0.625, 0.2958], ["As", 0.885, 0.875, 0.2958], ["Ga", 0.0, 0.0, 0.2535], ["In", 0.25, 0.25, 0.2535], ["Ga", 0.0, 0.5, 0.2535], ["In", 0.25, 0.75, 0.2535], ["Ga", 0.5, 0.0, 0.2535], ["In", 0.75, 0.25, 0.2535], ["Ga", 0.5, 0.5, 0.2535], ["In", 0.75, 0.75, 0.2535], ["As", 0.1151, 0.375, 0.2113], ["As", 0.385, 0.125, 0.2113], ["As", 0.1151, 0.875, 0.2113], ["As", 0.385, 0.625, 0.2113], ["As", 0.6151, 0.375, 0.2113], ["As", 0.885, 0.125, 0.2113], ["As", 0.6151, 0.875, 0.2113], ["As", 0.885, 0.625, 0.2113], ["Ga", 0.0, 0.25, 0.169], ["In", 0.25, 0.0, 0.169], ["Ga", 0.0, 0.75, 0.169], ["In", 0.25, 0.5, 0.169], ["Ga", 0.5, 0.25, 0.169], ["In", 0.75, 0.0, 0.169], ["Ga", 0.5, 0.75, 0.169], ["In", 0.75, 0.5, 0.169], ["As", 0.1151, 0.125, 0.1268], ["As", 0.385, 0.375, 0.1268], ["As", 0.1151, 0.625, 0.1268], ["As", 0.385, 0.875, 0.1268], ["As", 0.6151, 0.125, 0.1268], ["As", 0.885, 0.375, 0.1268], ["As", 0.6151, 0.625, 0.1268], ["As", 0.885, 0.875, 0.1268], ["Ga", 0.9909, 0.0076, 0.0868], ["In", 0.2471, 0.2541, 0.085], ["Ga", 0.9925, 0.5054, 0.0864], ["In", 0.2454, 0.7566, 0.0856], ["Ga", 0.4949, 0.0067, 0.0858], ["In", 0.7389, 0.2615, 0.0804], ["Ga", 0.5098, 0.4932, 0.0863], ["In", 0.7613, 0.7406, 0.0822], ["As", 0.1185, 0.3954, 0.0473], ["As", 0.3792, 0.1307, 0.0405], ["As", 0.1169, 0.8988, 0.0467], ["As", 0.3843, 0.6143, 0.0492], ["As", 0.6082, 0.3957, 0.0332], ["As", 0.8857, 0.1313, 0.0411], ["As", 0.6206, 0.886, 0.0448], ["As", 0.9017, 0.6228, 0.0375], ["Ga", 0.0134, 0.2695, 0.0053], ["In", 0.2153, 0.0427, 0.9984], ["Ga", 0.0495, 0.7533, 0.0028], ["In", 0.2367, 0.5296, 0.0008], ["Ga", 0.4378, 0.2958, 0.0011], ["In", 0.7385, 0.017, 0.9991], ["Ga", 0.473, 0.7698, 0.0202], ["In", 0.7801, 0.5018, 0.9849], ["O", 0.2933, 0.2226, 0.5694], ["O", 0.7106, 0.318, 0.956], ["P", 0.373, 0.3833, 0.8105], ["O", 0.4048, 0.4557, 0.5127], ["N", 0.3014, 0.3679, 0.9813], ["Al", 0.9489, 0.4063, 0.7649], ["O", 0.8282, 0.4074, 0.4323], ["O", 0.9063, 0.605, 0.6357], ["N", 0.2904, 0.6926, 0.8479], ["Al", 0.0357, 0.3752, 0.8901], ["O", 0.516, 0.7844, 0.6228], ["N", 0.843, 0.3433, 0.5329], ["O", 0.3845, 0.5051, 0.4437], ["Al", 0.1545, 0.043, 0.4976], ["P", 0.2065, 0.6969, 0.5927], ["O", 0.0302, 0.8984, 0.6648], ["Al", 0.6161, 0.3063, 0.8462], ["P", 0.5736, 0.7865, 0.5098], ["O", 0.7968, 0.8072, 0.8335], ["O", 0.8431, 0.6082, 0.4751], ["P", 0.359, 0.8892, 0.4822], ["O", 0.3625, 0.1262, 0.8758], ["O", 0.7894, 0.2496, 0.7133], ["O", 0.4664, 0.1963, 0.5113], ["P", 0.2668, 0.7736, 0.882], ["Al", 0.0414, 0.1451, 0.921], ["Al", 0.452, 0.6563, 0.6278], ["Al", 0.441, 0.2274, 0.5609], ["P", 0.751, 0.3756, 0.7181], ["Al", 0.9941, 0.3852, 0.5388], ["O", 0.1671, 0.566, 0.8048], ["P", 0.2774, 0.7828, 0.9602], ["O", 0.8771, 0.0511, 0.6746], ["Al", 0.3248, 0.0153, 0.8449], ["O", 0.497, 0.7941, 0.7959], ["O", 0.8287, 0.6199, 0.5688], ["N", 0.1356, 0.1963, 0.9662], ["Al", 0.021, 0.514, 0.6209], ["P", 0.0436, 0.8248, 0.6282], ["N", 0.0331, 0.7184, 0.4884], ["Al", 0.7349, 0.126, 0.7337], ["O", 0.4796, 0.2187, 0.9555], ["O", 0.5647, 0.2406, 0.8901], ["O", 0.0725, 0.4891, 0.8611], ["O", 0.6653, 0.6086, 0.422], ["P", 0.9749, 0.596, 0.4801], ["N", 0.3732, 0.6444, 0.7393], ["N", 0.1931, 0.6968, 0.9832], ["O", 0.4349, 0.9919, 0.8123], ["O", 0.1356, 0.1093, 0.5407], ["Al", 0.8743, 0.7091, 0.8592], ["O", 0.1266, 0.5979, 0.6004], ["O", 0.376, 0.8331, 0.9859], ["P", 0.2148, 0.3113, 0.9514], ["P", 0.6606, 0.1083, 0.5973], ["N", 0.7072, 0.403, 0.6024], ["O", 0.9688, 0.5171, 0.7972], ["N", 0.945, 0.7905, 0.6019], ["O", 0.2528, 0.251, 0.7136], ["N", 0.0875, 0.2304, 0.8791], ["Al", 0.6318, 0.8324, 0.5989], ["O", 0.0719, 0.3976, 0.646], ["N", 0.3032, 0.6927, 0.771], ["O", 0.3073, 0.8948, 0.8713], ["O", 0.0525, 0.9362, 0.4839], ["P", 0.3228, 0.3476, 0.7303], ["O", 0.1957, 0.7332, 0.5505], ["Al", 0.0831, 0.8832, 0.9218], ["O", 0.6093, 0.9091, 0.845], ["Al", 0.5391, 0.5187, 0.5089], ["P", 0.2887, 0.6241, 0.811], ["N", 0.9529, 0.9362, 0.735], ["O", 0.3761, 0.521, 0.8166], ["O", 0.7965, 0.9152, 0.9513], ["O", 0.2623, 0.3504, 0.4714], ["O", 0.6722, 0.0844, 0.9466], ["O", 0.8981, 0.8636, 0.449], ["O", 0.2005, 0.0948, 0.8334], ["O", 0.0589, 0.1221, 0.75], ["O", 0.4976, 0.3545, 0.5794], ["O", 0.1313, 0.1057, 0.4514], ["O", 0.9013, 0.2783, 0.6345], ["O", 0.9082, 0.1497, 0.8416], ["N", 0.8444, 0.1042, 0.772], ["O", 0.1983, 0.6388, 0.6886], ["P", 0.3092, 0.5929, 0.7004], ["P", 0.8509, 0.6869, 0.6061], ["O", 0.3272, 0.6632, 0.5999], ["O", 0.7106, 0.4041, 0.6778], ["Al", 0.1045, 0.2357, 0.7206], ["O", 0.8222, 0.859, 0.6784], ["O", 0.6278, 0.4963, 0.5476], ["N", 0.5012, 0.3334, 0.8098], ["O", 0.8553, 0.1441, 0.5012], ["N", 0.9901, 0.8283, 0.96], ["P", 0.5877, 0.4451, 0.5879], ["O", 0.7821, 0.9767, 0.8784], ["O", 0.0124, 0.9957, 0.8046], ["P", 0.9506, 0.841, 0.4925], ["O", 0.649, 0.8172, 0.4765], ["O", 0.6886, 0.178, 0.6343], ["P", 0.3182, 0.4646, 0.4797], ["Al", 0.8077, 0.4635, 0.5683], ["O", 0.4108, 0.9258, 0.443], ["Al", 0.5454, 0.2929, 0.7599], ["O", 0.5315, 0.5407, 0.6098], ["P", 0.1617, 0.2172, 0.5652], ["O", 0.5885, 0.1539, 0.7482], ["O", 0.8235, 0.5723, 0.8638], ["N", 0.2991, 0.3624, 0.7743], ["O", 0.4086, 0.6035, 0.6721], ["Al", 0.8507, 0.2953, 0.9414], ["O", 0.7512, 0.1559, 0.5666], ["O", 0.9139, 0.3657, 0.9811], ["O", 0.4486, 0.3217, 0.7231], ["O", 0.7377, 0.5297, 0.9277], ["O", 0.0565, 0.0108, 0.8963], ["P", 0.0325, 0.2726, 0.6384], ["N", 0.2823, 0.782, 0.4738], ["O", 0.7115, 0.2109, 0.8219], ["O", 0.6269, 0.805, 0.5485], ["Al", 0.2359, 0.2183, 0.8638], ["P", 0.7564, 0.9333, 0.837], ["N", 0.682, 0.9798, 0.611], ["N", 0.8968, 0.1495, 0.9364], ["O", 0.4598, 0.8632, 0.5105], ["O", 0.2888, 0.2729, 0.9162], ["P", 0.0499, 0.5642, 0.8264], ["O", 0.669, 0.0214, 0.7023], ["O", 0.6673, 0.2453, 0.5074], ["O", 0.0601, 0.2035, 0.6741], ["Al", 0.4175, 0.7899, 0.7523], ["O", 0.871, 0.7708, 0.9047], ["O", 0.6116, 0.4627, 0.4694], ["Al", 0.7583, 0.3123, 0.6402], ["O", 0.3089, 0.3395, 0.8464], ["O", 0.6149, 0.9561, 0.7759], ["N", 0.0907, 0.215, 0.6026], ["O", 0.6878, 0.4181, 0.8678], ["O", 0.2088, 0.9036, 0.9535], ["N", 0.1703, 0.8062, 0.6197], ["O", 0.1247, 0.3178, 0.5386], ["P", 0.8627, 0.7972, 0.9476], ["P", 0.8364, 0.1948, 0.8088], ["Al", 0.6208, 0.2204, 0.9385], ["O", 0.1275, 0.3966, 0.9352], ["P", 0.7852, 0.4761, 0.8904], ["O", 0.0017, 0.5112, 0.5113], ["O", 0.7399, 0.7407, 0.618], ["O", 0.5259, 0.6663, 0.5046], ["P", 0.9709, 0.0373, 0.7651], ["Al", 0.1881, 0.6945, 0.5029], ["O", 0.7989, 0.7137, 0.9718], ["P", 0.5787, 0.1424, 0.4961], ["O", 0.5396, 0.1326, 0.584], ["Al", 0.5497, 0.0081, 0.7336], ["O", 0.1367, 0.7863, 0.8895], ["P", 0.5383, 0.9115, 0.8079], ["O", 0.6105, 0.0346, 0.5144], ["O", 0.293, 0.457, 0.7063], ["P", 0.7897, 0.2212, 0.5266], ["O", 0.9555, 0.4478, 0.5823], ["O", 0.4408, 0.9136, 0.7274], ["O", 0.8792, 0.3106, 0.7962], ["N", 0.5879, 0.1437, 0.4491], ["P", 0.9186, 0.9369, 0.6921], ["N", 0.3267, 0.7354, 0.9215], ["O", 0.0311, 0.5528, 0.443], ["O", 0.2296, 0.5547, 0.4907], ["O", 0.0619, 0.3567, 0.7418], ["Al", 0.0496, 0.0869, 0.846], ["Al", 0.7427, 0.9858, 0.6598], ["O", 0.0087, 0.6816, 0.8379], ["Al", 0.4262, 0.2153, 0.9078], ["O", 0.8479, 0.4512, 0.7306], ["Al", 0.7426, 0.5148, 0.4526], ["Al", 0.7983, 0.0418, 0.9214], ["N", 0.8846, 0.3875, 0.9001], ["O", 0.2941, 0.9873, 0.5006], ["O", 0.6596, 0.3814, 0.7489]]}, "structure_after_r2scan": {"lattice_angstrom": [[11.782, 0.0, 0.0], [0.0, 11.782, 0.0], [0.0, 0.0, 34.85]], "sites_fractional": [["Ga", 0.0288, 0.9952, 0.4268], ["In", 0.2243, 0.2381, 0.4258], ["Ga", 0.9479, 0.4674, 0.4076], ["In", 0.2758, 0.752, 0.4153], ["Ga", 0.5096, 0.0287, 0.4214], ["In", 0.7435, 0.2216, 0.4348], ["Ga", 0.5311, 0.4999, 0.4214], ["In", 0.7349, 0.7626, 0.4291], ["As", 0.1062, 0.3656, 0.3784], ["As", 0.3751, 0.1357, 0.3809], ["As", 0.118, 0.8661, 0.3801], ["As", 0.4058, 0.6233, 0.3767], ["As", 0.6199, 0.3525, 0.3806], ["As", 0.8919, 0.1182, 0.388], ["As", 0.6144, 0.8866, 0.3815], ["As", 0.867, 0.6367, 0.3763], ["Ga", 0.9948, 0.241, 0.3382], ["In", 0.2497, 0.9998, 0.339], ["Ga", 0.9967, 0.7451, 0.3373], ["In", 0.2509, 0.501, 0.3397], ["Ga", 0.4965, 0.2502, 0.3379], ["In", 0.7561, 0.0037, 0.3403], ["Ga", 0.5065, 0.7582, 0.3371], ["In", 0.7402, 0.4936, 0.3387], ["As", 0.1151, 0.125, 0.2958], ["As", 0.385, 0.375, 0.2958], ["As", 0.1151, 0.625, 0.2958], ["As", 0.385, 0.875, 0.2958], ["As", 0.6151, 0.125, 0.2958], ["As", 0.885, 0.375, 0.2958], ["As", 0.6151, 0.625, 0.2958], ["As", 0.885, 0.875, 0.2958], ["Ga", 0.0, 0.0, 0.2535], ["In", 0.25, 0.25, 0.2535], ["Ga", 0.0, 0.5, 0.2535], ["In", 0.25, 0.75, 0.2535], ["Ga", 0.5, 0.0, 0.2535], ["In", 0.75, 0.25, 0.2535], ["Ga", 0.5, 0.5, 0.2535], ["In", 0.75, 0.75, 0.2535], ["As", 0.1151, 0.375, 0.2113], ["As", 0.385, 0.125, 0.2113], ["As", 0.1151, 0.875, 0.2113], ["As", 0.385, 0.625, 0.2113], ["As", 0.6151, 0.375, 0.2113], ["As", 0.885, 0.125, 0.2113], ["As", 0.6151, 0.875, 0.2113], ["As", 0.885, 0.625, 0.2113], ["Ga", 0.0, 0.25, 0.169], ["In", 0.25, 0.0, 0.169], ["Ga", 0.0, 0.75, 0.169], ["In", 0.25, 0.5, 0.169], ["Ga", 0.5, 0.25, 0.169], ["In", 0.75, 0.0, 0.169], ["Ga", 0.5, 0.75, 0.169], ["In", 0.75, 0.5, 0.169], ["As", 0.1151, 0.125, 0.1268], ["As", 0.385, 0.375, 0.1268], ["As", 0.1151, 0.625, 0.1268], ["As", 0.385, 0.875, 0.1268], ["As", 0.6151, 0.125, 0.1268], ["As", 0.885, 0.375, 0.1268], ["As", 0.6151, 0.625, 0.1268], ["As", 0.885, 0.875, 0.1268], ["Ga", 0.9951, 0.0026, 0.0867], ["In", 0.2532, 0.2475, 0.0852], ["Ga", 0.997, 0.5004, 0.0865], ["In", 0.2486, 0.753, 0.0854], ["Ga", 0.5001, 0.0013, 0.0854], ["In", 0.7427, 0.2564, 0.0801], ["Ga", 0.5144, 0.4887, 0.0857], ["In", 0.7634, 0.7377, 0.0819], ["As", 0.1221, 0.3866, 0.0477], ["As", 0.3827, 0.1208, 0.0407], ["As", 0.1146, 0.8876, 0.0457], ["As", 0.3863, 0.6073, 0.0494], ["As", 0.6118, 0.3865, 0.0324], ["As", 0.8881, 0.1226, 0.0411], ["As", 0.6251, 0.8817, 0.0429], ["As", 0.9016, 0.6122, 0.0377], ["Ga", 0.0194, 0.2563, 0.0062], ["In", 0.2192, 0.0288, 0.9995], ["Ga", 0.0495, 0.7358, 0.0027], ["In", 0.243, 0.5153, 0.0008], ["Ga", 0.4427, 0.2819, 0.0001], ["In", 0.7507, 0.0051, 0.9957], ["Ga", 0.4778, 0.7613, 0.0197], ["In", 0.7851, 0.485, 0.984], ["O", 0.2852, 0.2032, 0.5707], ["O", 0.7159, 0.2896, 0.9557], ["P", 0.3838, 0.3367, 0.8118], ["O", 0.3987, 0.4396, 0.513], ["N", 0.3045, 0.353, 0.9811], ["Al", 0.9467, 0.3846, 0.7627], ["O", 0.8265, 0.3965, 0.4351], ["O", 0.8983, 0.5857, 0.6372], ["N", 0.2967, 0.6341, 0.8558], ["Al", 0.0431, 0.3452, 0.8894], ["O", 0.5125, 0.7618, 0.6277], ["N", 0.835, 0.3323, 0.533], ["O", 0.3825, 0.4803, 0.4429], ["Al", 0.1506, 0.0327, 0.4969], ["P", 0.2021, 0.675, 0.5955], ["O", 0.0213, 0.8983, 0.6616], ["Al", 0.6248, 0.2717, 0.8456], ["P", 0.5605, 0.7698, 0.5112], ["O", 0.8168, 0.7774, 0.8308], ["O", 0.8412, 0.5953, 0.4788], ["P", 0.3536, 0.8814, 0.4832], ["O", 0.3589, 0.0837, 0.885], ["O", 0.7933, 0.2391, 0.7116], ["O", 0.4494, 0.1806, 0.5125], ["P", 0.2745, 0.7393, 0.8835], ["Al", 0.0465, 0.1175, 0.922], ["Al", 0.4469, 0.6343, 0.6327], ["Al", 0.4322, 0.2124, 0.5623], ["P", 0.754, 0.3643, 0.7157], ["Al", 0.9874, 0.3736, 0.5404], ["O", 0.1731, 0.5434, 0.8018], ["P", 0.2791, 0.7701, 0.9616], ["O", 0.8615, 0.0414, 0.6832], ["Al", 0.3342, 0.9844, 0.8488], ["O", 0.5098, 0.7844, 0.8], ["O", 0.8205, 0.6008, 0.5703], ["N", 0.1385, 0.1794, 0.9675], ["Al", 0.0133, 0.4941, 0.6231], ["P", 0.0369, 0.8101, 0.6279], ["N", 0.0316, 0.7077, 0.4905], ["Al", 0.7551, 0.103, 0.7261], ["O", 0.4873, 0.1998, 0.9558], ["O", 0.5649, 0.2107, 0.8887], ["O", 0.0822, 0.4467, 0.8554], ["O", 0.6638, 0.5971, 0.425], ["P", 0.9729, 0.5846, 0.4832], ["N", 0.356, 0.6536, 0.7433], ["N", 0.1956, 0.6822, 0.984], ["O", 0.4592, 0.9819, 0.821], ["O", 0.1248, 0.0957, 0.5404], ["Al", 0.8814, 0.6744, 0.859], ["O", 0.1232, 0.5759, 0.6043], ["O", 0.3733, 0.8256, 0.9878], ["P", 0.2185, 0.2927, 0.9517], ["P", 0.6594, 0.0882, 0.5959], ["N", 0.6962, 0.377, 0.6013], ["O", 0.9732, 0.4972, 0.794], ["N", 0.9383, 0.7701, 0.6031], ["O", 0.2527, 0.2364, 0.711], ["N", 0.0948, 0.1999, 0.8802], ["Al", 0.6231, 0.8091, 0.6005], ["O", 0.0648, 0.3773, 0.6482], ["N", 0.3279, 0.6719, 0.7804], ["O", 0.3179, 0.8468, 0.8629], ["O", 0.0478, 0.9287, 0.4803], ["P", 0.3252, 0.3168, 0.7341], ["O", 0.1962, 0.7075, 0.553], ["Al", 0.0853, 0.8563, 0.9211], ["O", 0.6386, 0.8886, 0.846], ["Al", 0.5318, 0.505, 0.5106], ["P", 0.2946, 0.5819, 0.816], ["N", 0.9586, 0.9095, 0.7344], ["O", 0.3774, 0.478, 0.8138], ["O", 0.7975, 0.8884, 0.9487], ["O", 0.2505, 0.3398, 0.473], ["O", 0.6767, 0.0577, 0.9416], ["O", 0.8892, 0.8407, 0.45], ["O", 0.2119, 0.0633, 0.8353], ["O", 0.0732, 0.0909, 0.7491], ["O", 0.4826, 0.3408, 0.5812], ["O", 0.1339, 0.1013, 0.4513], ["O", 0.8961, 0.2566, 0.6349], ["O", 0.9258, 0.1376, 0.8369], ["N", 0.8553, 0.0829, 0.769], ["O", 0.1894, 0.6131, 0.697], ["P", 0.3027, 0.5701, 0.7068], ["P", 0.844, 0.6677, 0.6075], ["O", 0.3219, 0.6422, 0.6052], ["O", 0.712, 0.391, 0.6755], ["Al", 0.1062, 0.2109, 0.7207], ["O", 0.8214, 0.8464, 0.6762], ["O", 0.6101, 0.4908, 0.5521], ["N", 0.5146, 0.3032, 0.8086], ["O", 0.8233, 0.1506, 0.4923], ["N", 0.9891, 0.7978, 0.9577], ["P", 0.576, 0.4275, 0.5904], ["O", 0.8193, 0.9513, 0.8744], ["O", 0.0198, 0.9696, 0.8041], ["P", 0.9494, 0.831, 0.4909], ["O", 0.6365, 0.8041, 0.4787], ["O", 0.6932, 0.1519, 0.634], ["P", 0.3141, 0.451, 0.4796], ["Al", 0.7992, 0.4468, 0.5703], ["O", 0.4075, 0.9193, 0.4446], ["Al", 0.5587, 0.2759, 0.758], ["O", 0.5254, 0.5153, 0.6175], ["P", 0.1542, 0.2001, 0.5661], ["O", 0.6079, 0.1409, 0.7465], ["O", 0.8304, 0.5378, 0.8613], ["N", 0.3022, 0.302, 0.7785], ["O", 0.3995, 0.583, 0.6785], ["Al", 0.8567, 0.2696, 0.9423], ["O", 0.753, 0.1349, 0.5645], ["O", 0.9177, 0.3474, 0.981], ["O", 0.4505, 0.302, 0.7244], ["O", 0.7455, 0.5019, 0.9258], ["O", 0.0605, 0.9841, 0.8959], ["P", 0.0265, 0.2523, 0.6398], ["N", 0.2752, 0.7759, 0.4744], ["O", 0.7208, 0.1749, 0.8228], ["O", 0.6111, 0.7812, 0.5506], ["Al", 0.2428, 0.1832, 0.8676], ["P", 0.7816, 0.904, 0.8347], ["N", 0.6776, 0.9584, 0.6093], ["N", 0.9013, 0.1215, 0.9378], ["O", 0.4503, 0.8507, 0.5127], ["O", 0.2937, 0.2498, 0.9178], ["P", 0.0552, 0.5327, 0.8244], ["O", 0.6618, 0.9979, 0.7011], ["O", 0.6445, 0.2397, 0.5144], ["O", 0.0518, 0.1818, 0.6756], ["Al", 0.4208, 0.7893, 0.7592], ["O", 0.8654, 0.7362, 0.9037], ["O", 0.6107, 0.4502, 0.4725], ["Al", 0.754, 0.2917, 0.6394], ["O", 0.3332, 0.2952, 0.8502], ["O", 0.6262, 0.9454, 0.778], ["N", 0.0863, 0.1947, 0.6043], ["O", 0.6953, 0.3833, 0.8677], ["O", 0.2067, 0.8854, 0.9531], ["N", 0.1636, 0.7858, 0.6218], ["O", 0.1165, 0.3039, 0.5412], ["P", 0.8606, 0.7689, 0.9461], ["P", 0.8425, 0.1727, 0.8059], ["Al", 0.6259, 0.1952, 0.9364], ["O", 0.1315, 0.3754, 0.9339], ["P", 0.7924, 0.4442, 0.8894], ["O", 0.0021, 0.5022, 0.5152], ["O", 0.7329, 0.7208, 0.6195], ["O", 0.5107, 0.6513, 0.5042], ["P", 0.9804, 0.0116, 0.7644], ["Al", 0.187, 0.6835, 0.5039], ["O", 0.7951, 0.6881, 0.971], ["P", 0.5647, 0.1335, 0.498], ["O", 0.5396, 0.1217, 0.5841], ["Al", 0.5565, 0.9999, 0.7365], ["O", 0.1456, 0.7581, 0.8899], ["P", 0.557, 0.9006, 0.8113], ["O", 0.5993, 0.0242, 0.5147], ["O", 0.2955, 0.4442, 0.7214], ["P", 0.7728, 0.2155, 0.526], ["O", 0.9463, 0.4283, 0.5848], ["O", 0.4383, 0.9132, 0.7353], ["O", 0.8659, 0.2936, 0.7924], ["N", 0.5824, 0.141, 0.4514], ["P", 0.9155, 0.9213, 0.6926], ["N", 0.3354, 0.7214, 0.924], ["O", 0.0267, 0.5377, 0.4464], ["O", 0.231, 0.547, 0.4891], ["O", 0.0634, 0.3272, 0.7445], ["Al", 0.058, 0.0622, 0.8456], ["Al", 0.7345, 0.969, 0.6585], ["O", 0.0194, 0.647, 0.8403], ["Al", 0.4291, 0.1895, 0.9091], ["O", 0.8533, 0.438, 0.7277], ["Al", 0.7408, 0.5038, 0.4557], ["Al", 0.8063, 0.0145, 0.9186], ["N", 0.893, 0.358, 0.9], ["O", 0.2893, 0.9792, 0.502], ["O", 0.6615, 0.3753, 0.7461]]}, "definitions": "The barrier for holes is the channel's valence edge less the insulator's, and that for electrons is the insulator's conduction edge less the channel's. By our own rule, the glass's valence edge passes over one filled level for every 20 anions, which in oxides usually puts it 0.2 to 0.7 eV under the highest, and with nitrogen can put it further. Its conduction edge passes over up to as many empty levels that are spread over fewer than ten atoms.", "run_times": ["r²SCAN and HSE06 on the channel's crystal in our DFT code (8 atoms): 279 s on 16 vCPUs (AMD EPYC).", "melt, quench and vibrations of the glass with PET-MAD, 6 runs (118 atoms): 2,009 to 2,146 s each on 4 vCPUs (AMD EPYC).", "r²SCAN relaxation of the glass in our DFT code, 6 runs (118 atoms): 98 to 514 s each on 16 vCPUs (AMD EPYC, Intel Xeon).", "levels of the glass in our DFT code, once with HSE06 and twice with dielectric-dependent PBE0, 6 runs (118 atoms): 332 to 387 s each on 16 vCPUs (AMD EPYC, Intel Xeon).", "melt and quench of the insulator on the channel with PET-MAD, 10 runs (268 atoms): 627 to 3,423 s each on 16 vCPUs (AMD EPYC, Intel Xeon).", "r²SCAN relaxation of the stack in our DFT code, 10 runs (268 atoms): 294 to 1,040 s each on 16 vCPUs (AMD EPYC, Intel Xeon)."]}